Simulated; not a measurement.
{"material": "amorphous SiO₂/largely crystalline HfO₂ with an oxide layer of 50% Ba and 50% W", "family": "dipole layers between amorphous silica and largely crystalline hafnia", "design": {"dopant": "Ba", "codopant": "W", "share": 50}, "added_cations_1e14_per_cm2": {"Ba": 3.63, "W": 3.63}, "method": "Learned potentials made this structure. NEP89 quenched the two films, and PET-MAD relaxed them, and then, with every mass set to 25 u, melted the middle of the stack at 5000 K, held it at 3200 K for 4.5 ps, cooled it to 1400 K in 9 ps and then to 100 K, and relaxed it. r²SCAN at 500 eV (PAW, Γ point, dipole correction) then relaxed it for up to 12 steps, towards 0.12 eV/Å. Atoms tagged 0 stayed where the potentials put them, and those tagged 2 moved as one body. The undoped stacks' and crystalline oxides' values were calculated beforehand in the DFT code, with the same PAW files. A threshold shift is the vacuum step of a blank, which is the same stack with a layer of HfO₂, less this stack's.", "check_against_measurements": "This method missed its check: for six elements, differences between mean shifts were 0.32 V off, where 0.25 was allowed and predicting no change gives 0.44. That supports a large change's direction, and not its size. The other quantities are unchecked. No measured shift was compared for Ba. No measured shift was compared for W.", "limits": "There is no silicon channel, gate metal or fixed charge, and the layer was put at the interface by hand. The potentials have no explicit long-range electrostatics. PET-MAD's energies favour large dipoles more than r²SCAN's do, so it probably exaggerates differences between layers. The slab's free faces can set its gap. The melt's height is fixed by an assumed volume for each oxide, which the added thickness mostly repeats.", "note": "This is one small glass. Its step scatters from glass to glass by 0.6 to 1.2 V, depending on the layer, so only the mean of many is a prediction. A state's shares are as the DFT code divides it among the atoms, and another division would give other shares.", "zero_of_the_shifts": "The blank only adds HfO₂ to HfO₂, which should shift nothing, yet its vacuum step lies 0.26 ± 0.05 V from that of the stack with no layer, for an unknown cause. So the zero of these shifts is unsure by about that much, and those from the blank were mostly more negative than the measured ones.", "threshold_shift_of_all_cells_V": {"mean": -0.804, "standard_error": 0.086, "cells": 128, "mean_from_the_stack_with_no_layer": -0.54}, "r2SCAN": {"vacuum_step_hafnia_less_silica_eV": -0.568, "slab_gap_eV": 2.942, "highest_filled_state_shares": {"Si": 0.02, "O": 0.94, "Hf": 0.04, "Ba": 0.01, "W": 0.0}, "lowest_empty_state_shares": {"Si": 0.0, "O": 0.4, "Hf": 0.04, "Ba": 0.01, "W": 0.55}, "threshold_shift_V": -0.976, "largest_force_left_eV_per_angstrom": 0.052, "dopants": {"Ba": {"effective_coordination_number": 5.77, "oxygen_bond_angstrom": 2.739, "share_of_its_oxygens_on_Si": 0.32, "share_of_its_oxygens_on_Hf": 0.42}, "W": {"effective_coordination_number": 4.2, "oxygen_bond_angstrom": 1.803, "share_of_its_oxygens_on_Si": 0.0, "share_of_its_oxygens_on_Hf": 0.44}}, "Si_O_Si_bridges": 45, "oxygens_on_one_Si": 6, "O_O_bonds": 0}, "structure_from_the_learned_potentials": {"cell_angstrom": [10.5, 10.5, 30.0], "elements": "Si O Si Si Si O O O O Si O O Si O O O O O Si O O Si O O Si Si O Si O Si O O O O Si O O Si O Si O O O Si Si O Si Si Si O Si O O O Si O O O O O O O O Si O O O O O Si O O Hf O Hf O O O O O O Hf O O O Hf Hf O Hf O O Hf Hf Hf O O Hf O Hf O O Hf Hf Hf O Hf O O O Hf O O Hf Hf Hf O O O O O O Hf O O Hf O O O O O O O O O O Hf O O Hf Hf O O O O Ba O O W O W O O O O W O Ba O O O O O Ba O O Ba W O", "tags": "000010011100010000011100110110011101101110000110110000111001101111001000221212122212212122222111211121122122221122122121122111222221111112111111111111111111111111111111", "positions_angstrom": [[8.664, 9.329, 6.207], [10.185, 8.838, 6.146], [7.684, 6.596, 6.06], [7.259, 2.282, 8.486], [8.856, 8.563, 11.157], [2.057, 10.131, 6.128], [5.978, 1.662, 7.692], [2.536, 5.842, 11.381], [4.615, 7.47, 11.863], [2.778, 2.363, 9.044], [9.453, 3.037, 5.213], [3.985, 9.291, 7.603], [4.941, 5.082, 6.233], [10.311, 0.107, 9.296], [10.035, 4.465, 7.462], [1.264, 8.725, 8.191], [8.048, 9.364, 7.727], [1.68, 3.224, 8.259], [7.469, 8.053, 8.526], [1.392, 0.951, 12.654], [3.577, 7.304, 9.442], [1.887, 9.909, 12.438], [6.226, 5.941, 5.717], [8.746, 0.332, 5.596], [5.216, 4.362, 9.162], [3.897, 6.468, 10.805], [8.416, 2.32, 7.37], [9.291, 0.904, 10.292], [4.132, 3.19, 9.303], [5.539, 1.998, 6.146], [4.389, 0.881, 5.876], [10.447, 5.826, 12.34], [10.175, 8.159, 10.297], [7.902, 1.424, 9.679], [3.386, 0.126, 6.917], [2.23, 1.869, 10.455], [0.531, 4.935, 9.913], [2.026, 5.938, 6.08], [8.83, 10.221, 11.342], [4.755, 9.117, 11.818], [6.72, 3.699, 9.134], [6.88, 1.986, 5.223], [7.811, 8.13, 5.458], [4.512, 8.522, 8.904], [0.859, 4.606, 8.376], [10.123, 2.075, 11.01], [1.146, 2.155, 11.608], [1.22, 8.806, 6.57], [1.055, 5.123, 11.463], [5.064, 5.34, 10.46], [9.922, 4.499, 5.833], [8.8, 5.603, 5.438], [1.813, 5.718, 7.681], [5.887, 7.891, 8.385], [0.317, 9.683, 14.969], [1.364, 3.649, 12.14], [6.058, 9.654, 12.535], [4.932, 5.23, 7.836], [3.539, 5.602, 5.614], [1.696, 9.504, 10.854], [10.283, 8.48, 15.961], [0.9, 5.006, 5.317], [4.729, 9.491, 10.21], [0.679, 9.244, 9.61], [7.709, 8.017, 10.122], [8.473, 8.177, 12.637], [4.967, 3.49, 5.922], [1.839, 7.519, 5.827], [1.112, 9.049, 13.592], [8.409, 1.913, 5.799], [7.998, 6.759, 7.674], [3.024, 1.074, 8.161], [6.353, 5.144, 23.261], [7.465, 3.394, 22.971], [4.055, 0.129, 20.708], [10.186, 10.391, 22.773], [3.582, 8.69, 20.718], [7.796, 1.644, 24.785], [2.843, 5.436, 15.739], [4.987, 1.641, 24.737], [10.185, 3.386, 22.769], [3.689, 10.391, 24.36], [3.126, 8.787, 17.505], [2.217, 10.39, 22.968], [7.467, 10.396, 22.971], [2.046, 8.645, 18.994], [1.102, 1.641, 23.25], [6.216, 1.629, 21.16], [1.103, 8.641, 23.253], [2.545, 8.642, 24.783], [2.544, 1.644, 24.776], [8.941, 3.391, 24.358], [1.103, 5.14, 23.251], [9.467, 3.317, 20.634], [8.954, 1.14, 20.554], [7.617, 7.824, 16.966], [6.354, 8.645, 23.259], [5.449, 6.871, 19.491], [9.343, 8.575, 17.882], [6.29, 5.071, 21.202], [4.937, 10.394, 22.777], [4.007, 6.727, 20.753], [0.084, 6.712, 20.414], [8.94, 10.393, 24.36], [7.798, 5.142, 24.787], [2.046, 3.475, 20.183], [10.239, 1.642, 24.729], [4.988, 5.142, 24.736], [2.216, 6.891, 22.969], [6.351, 1.644, 23.26], [5.376, 0.045, 19.311], [0.198, 3.24, 19.163], [3.69, 6.89, 24.361], [3.687, 3.391, 24.36], [0.234, 0.09, 20.563], [10.184, 6.89, 22.769], [4.987, 8.641, 24.733], [5.926, 5.36, 16.574], [2.544, 5.141, 24.782], [8.999, 3.422, 14.397], [3.579, 2.155, 20.612], [8.943, 6.891, 24.361], [7.797, 8.647, 24.786], [0.916, 1.912, 21.193], [5.201, 3.38, 20.68], [2.652, 3.864, 18.305], [4.936, 6.891, 22.776], [10.239, 5.139, 24.726], [4.936, 3.391, 22.778], [2.216, 3.393, 22.964], [10.239, 8.636, 24.729], [6.721, 8.692, 21.124], [0.346, 7.303, 18.46], [2.214, 0.084, 19.849], [1.256, 0.22, 15.719], [7.762, 10.301, 13.374], [0.895, 4.887, 21.148], [7.465, 6.895, 22.976], [7.206, 10.432, 20.098], [7.262, 6.708, 20.29], [0.186, 9.936, 18.634], [0.691, 8.635, 21.111], [3.62, 4.698, 20.789], [2.2, 6.757, 19.896], [9.898, 1.68, 17.002], [8.082, 10.111, 18.387], [3.704, 2.602, 15.875], [2.629, 3.859, 16.483], [5.533, 7.902, 15.04], [6.927, 4.08, 17.903], [5.364, 3.629, 18.64], [3.489, 9.756, 12.652], [8.948, 5.344, 20.656], [7.924, 3.156, 19.131], [7.424, 2.644, 14.332], [7.876, 6.237, 14.67], [7.762, 5.534, 12.211], [0.935, 3.541, 16.045], [9.446, 10.385, 14.429], [7.397, 3.122, 16.423], [7.637, 5.633, 18.454], [7.774, 1.714, 12.743], [3.943, 10.349, 15.853], [6.296, 3.832, 13.725], [6.922, 0.885, 14.932], [0.304, 6.024, 14.907], [6.666, 6.836, 15.824], [8.851, 7.857, 19.811]]}, "structure_after_r2SCAN": {"cell_angstrom": [10.5, 10.5, 30.0], "elements": "Si O Si Si Si O O O O Si O O Si O O O O O Si O O Si O O Si Si O Si O Si O O O O Si O O Si O Si O O O Si Si O Si Si Si O Si O O O Si O O O O O O O O Si O O O O O Si O O Hf O Hf O O O O O O Hf O O O Hf Hf O Hf O O Hf Hf Hf O O Hf O Hf O O Hf Hf Hf O Hf O O O Hf O O Hf Hf Hf O O O O O O Hf O O Hf O O O O O O O O O O Hf O O Hf Hf O O O O Ba O O W O W O O O O W O Ba O O O O O Ba O O Ba W O", "tags": "000010011100010000011100110110011101101110000110110000111001101111001000221212122212212122222111211121122122221122122121122111222221111112111111111111111111111111111111", "positions_angstrom": [[8.664, 9.329, 6.207], [10.185, 8.838, 6.146], [7.684, 6.596, 6.06], [7.259, 2.282, 8.486], [8.916, 8.505, 11.14], [2.057, 10.131, 6.128], [5.978, 1.662, 7.692], [2.544, 5.786, 11.322], [4.562, 7.468, 11.857], [2.784, 2.368, 9.044], [9.453, 3.037, 5.213], [3.985, 9.291, 7.603], [4.941, 5.082, 6.233], [10.282, 0.098, 9.252], [10.035, 4.465, 7.462], [1.264, 8.725, 8.191], [8.048, 9.364, 7.727], [1.68, 3.224, 8.259], [7.469, 8.053, 8.526], [1.38, 0.938, 12.624], [3.575, 7.305, 9.427], [1.905, 9.919, 12.339], [6.226, 5.941, 5.717], [8.746, 0.332, 5.596], [5.223, 4.362, 9.159], [3.891, 6.458, 10.786], [8.416, 2.32, 7.37], [9.282, 0.881, 10.283], [4.146, 3.186, 9.28], [5.539, 1.998, 6.146], [4.389, 0.881, 5.876], [10.472, 5.869, 12.313], [10.246, 8.142, 10.294], [7.891, 1.404, 9.67], [3.386, 0.126, 6.917], [2.245, 1.912, 10.465], [0.504, 4.918, 9.904], [2.026, 5.938, 6.08], [8.872, 10.158, 11.305], [4.762, 9.102, 11.806], [6.73, 3.705, 9.116], [6.88, 1.986, 5.223], [7.811, 8.13, 5.458], [4.512, 8.522, 8.904], [0.859, 4.606, 8.376], [10.128, 2.057, 10.972], [1.136, 2.162, 11.604], [1.22, 8.806, 6.57], [1.048, 5.124, 11.445], [5.073, 5.348, 10.444], [9.922, 4.499, 5.833], [8.8, 5.603, 5.438], [1.813, 5.718, 7.681], [5.887, 7.891, 8.385], [0.403, 9.427, 14.772], [1.321, 3.655, 12.154], [6.062, 9.577, 12.566], [4.932, 5.23, 7.836], [3.539, 5.602, 5.614], [1.768, 9.588, 10.739], [10.391, 8.168, 15.695], [0.9, 5.006, 5.317], [4.761, 9.487, 10.203], [0.685, 9.266, 9.587], [7.763, 7.981, 10.102], [8.496, 8.119, 12.608], [4.967, 3.49, 5.922], [1.839, 7.519, 5.827], [1.08, 8.923, 13.31], [8.409, 1.913, 5.799], [7.998, 6.759, 7.674], [3.024, 1.074, 8.161], [6.769, 4.736, 22.946], [7.881, 2.986, 22.656], [4.407, -0.294, 20.413], [10.602, 9.984, 22.458], [3.93, 8.274, 20.424], [8.211, 1.237, 24.47], [3.042, 5.049, 15.442], [5.402, 1.234, 24.422], [10.601, 2.979, 22.454], [4.105, 9.984, 24.045], [3.483, 8.36, 17.181], [2.633, 9.983, 22.653], [7.882, 9.989, 22.657], [2.39, 8.232, 18.65], [1.517, 1.234, 22.935], [6.662, 1.263, 20.852], [1.519, 8.234, 22.938], [2.96, 8.235, 24.468], [2.96, 1.236, 24.461], [9.357, 2.984, 24.043], [1.519, 4.732, 22.936], [9.885, 2.958, 20.352], [9.377, 0.788, 20.266], [7.706, 7.653, 16.96], [6.77, 8.238, 22.944], [5.827, 6.448, 19.223], [9.626, 8.223, 17.655], [6.709, 4.649, 20.889], [5.353, 9.987, 22.462], [4.357, 6.319, 20.452], [0.477, 6.318, 20.098], [9.356, 9.986, 24.045], [8.213, 4.735, 24.472], [2.456, 3.057, 19.857], [10.654, 1.235, 24.415], [5.403, 4.735, 24.421], [2.631, 6.484, 22.654], [6.766, 1.237, 22.946], [5.762, -0.364, 19.057], [0.595, 2.85, 18.869], [4.105, 6.483, 24.046], [4.103, 2.984, 24.045], [0.638, -0.305, 20.265], [10.6, 6.483, 22.454], [5.403, 8.234, 24.418], [6.13, 5.036, 16.466], [2.96, 4.734, 24.467], [9.052, 3.504, 13.881], [3.988, 1.741, 20.302], [9.359, 6.484, 24.046], [8.213, 8.24, 24.472], [1.35, 1.506, 20.882], [5.601, 2.978, 20.369], [3.06, 3.38, 17.959], [5.352, 6.484, 22.462], [10.655, 4.732, 24.411], [5.352, 2.984, 22.463], [2.632, 2.986, 22.65], [10.655, 8.229, 24.414], [7.104, 8.295, 20.834], [0.655, 6.899, 18.115], [2.596, -0.32, 19.497], [1.443, -0.141, 15.525], [7.825, 10.181, 13.334], [1.282, 4.466, 20.831], [7.881, 6.488, 22.662], [7.586, 10.074, 19.856], [7.648, 6.33, 20.025], [0.536, 9.515, 18.356], [1.103, 8.233, 20.798], [4.011, 4.286, 20.469], [2.563, 6.333, 19.539], [10.114, 1.298, 16.889], [8.469, 9.846, 18.146], [3.868, 2.221, 15.393], [2.859, 3.452, 16.145], [5.72, 7.602, 14.92], [7.306, 3.8, 17.641], [5.767, 3.206, 18.343], [3.502, 9.785, 12.609], [9.342, 4.974, 20.355], [8.328, 2.859, 18.836], [7.561, 2.575, 14.111], [8.102, 6.07, 14.716], [7.835, 5.51, 12.239], [1.132, 3.155, 15.816], [9.526, 10.233, 14.393], [7.868, 2.957, 16.129], [8.078, 5.347, 18.129], [7.836, 1.558, 12.582], [4.167, 10.044, 15.562], [6.323, 3.679, 13.593], [7.034, 0.828, 14.808], [0.412, 5.63, 14.884], [6.826, 6.602, 15.821], [9.236, 7.506, 19.58]]}, "run_times": ["melt and quench of 2 cells with the learned potential PET-MAD, 64 runs (168 atoms): 2,217 to 6,016 s each on 4 vCPUs (AMD EPYC, Intel Xeon).", "r²SCAN relaxation, 128 runs (168 atoms): 144 to 1,282 s each on 16 vCPUs (AMD EPYC, Intel Xeon).", "HSE06 single point, 4 runs (168 atoms): 447 to 1,241 s each on 16 vCPUs (AMD EPYC, Intel Xeon)."]}